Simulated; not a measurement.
{"property": "charge levels of a point defect", "host": "zinc-blende ZnS", "formula": "ZnS", "space_group": "F-43m", "defect": "an interstitial H", "symbol": "H_i", "method": "The defects' values and the gaps are calculated by DFT, and not measured. The main ones are the hybrid HSE06's, with r²SCAN's beside them where those were obtained. The program is the DFT code, a plane-wave PAW code, at 420 eV, with one mean-value k-point in each supercell. In every functional the cell is held at r²SCAN's lattice, and the host's sites and the distances between them are r²SCAN's. At each charge r²SCAN relaxed many starts in the small cell (sites, bonds made or broken, spins and random moves), and the best of those in the main cell. HSE06 then relaxed the best few at the charges that might be stable, with further starts where a carrier might settle on one atom. Charged cells have Kumagai and Oba's correction (Phys. Rev. B 89, 195205), by our own code, with the static permittivity. Band edges are the perfect crystal's in the same functional, a hybrid's from a coarse mesh plus r²SCAN's change to a fine one, and they aren't shifted to the measured gap. As a check of the size, r²SCAN's lowest structures were relaxed again in the large cell. There is no spin–orbit coupling, dispersion term or vibrational energy. Each run's spin is collinear and fixed. Open shells with no net spin were tried only on dangling bonds in a covalent crystal, or where some moments had turned over by themselves. Holes on separate anions were mostly tried only with parallel spins, so their net spin is undecided.", "known_error": "Against 60 measured levels of pairs, most of them in Si and none a deep one in an oxide, this method's HSE06 missed by 0.09 eV on average and by at most 0.42, so close levels or spins may be in the wrong order, and 14 of the 60 came out metastable or at or beyond a band's edge. Against 18 measured binding energies HSE06 missed by 0.21 eV on average and by at most 0.74, nearly always binding too strongly. Other functionals' values weren't checked against measurements. Levels in wide-gap oxides and nitrides are probably less sure, since they move with the share of exact exchange. The large cell moved about 95% of r²SCAN's levels and bindings by 0.09 eV or less, though it tends to move a layered host's further. Searching 61 defects again, with three times the random moves, found a lower state in HSE06 for 5 of them, by 0.2 to 0.5 eV, and at 7 of 183 stable charges.", "definitions": "Each charge has the lowest sites, shape and spin that were found for it, so a level may join states on unlike sites. Levels are thermodynamic. Stable charges, structures and unlabelled values are HSE06's. A level at or just beyond an edge is of a localised state, and may lie inside the real gap, above all where HSE06's is too narrow. Another functional's values are for the same charges, from its own valence band, and may lie outside its own gap. They're left out where no such state was obtained in it, or its lowest isn't counted. A state isn't counted if a carrier has over 30% of its weight spread on the far half of the atoms, so shallow, hydrogen-like levels are missing, and such a donor or acceptor shows as charged across the gap. Nor is one in which the host breaks down at an extreme charge, by joining its anions with more holes than the parts bring or by further atoms leaving their sites, though most that have a milder charge's shape do count, as do most pairs with v_O at +2. Such states weren't searched in full. A state's energy is its cell's less the perfect cell's, with its electrons exchanged at the valence band's top and no reservoir for its atoms. Its nearest atoms are in Å from its middle. An atom's moment is the spin in its share of the cell, which can be a neighbour's dangling bond's. A small v is a vacancy.", "notes_with_values_in_HSE06_unless_they_name_another_method": [], "band_gap_eV": {"HSE06": 3.37, "r2SCAN": 2.7}, "stable_charges_in_HSE06": [1, -1], "charge_transition_levels": [{"transition": "(+1/-1)", "above_valence_band_eV": {"HSE06": 2.2, "r2SCAN": 1.7, "r2SCAN_in_the_large_cell": 1.7}, "below_conduction_band_in_HSE06_eV": 1.17}], "levels_of_metastable_charges_between": [{"transition": "(+1/0)", "above_valence_band_eV": {"HSE06": 2.72, "r2SCAN": 2.16, "r2SCAN_in_the_large_cell": 2.16}, "below_conduction_band_in_HSE06_eV": 0.65}, {"transition": "(0/-1)", "above_valence_band_eV": {"HSE06": 1.68, "r2SCAN": 1.24, "r2SCAN_in_the_large_cell": 1.24}, "below_conduction_band_in_HSE06_eV": 1.69}], "states": [{"method": "HSE06", "charge": 1, "stable_for_fermi_levels_eV": [0.0, 2.2], "net_spin_μB": 0, "structure": "One H lies between the sites, with 1 S at 1.34 Å. Of the host's other atoms, these have drawn apart: S–Zn from 2.33 to 3.47 Å.", "energy_eV": {"HSE06": -16.174}, "of_which_Kumagai_Oba_correction_eV": 0.149, "nearest_atoms": ["H 0.00 0.00 0.00", "S 0.77 0.78 0.77", "Zn -1.23 -1.23 -1.23", "Zn 2.02 -0.86 2.02", "Zn 2.02 2.02 -0.87", "Zn -0.87 2.03 2.02", "S -2.18 -2.17 0.57", "S 0.58 -2.18 -2.18", "S -2.18 0.58 -2.18"], "next_state_found": {"method": "HSE06", "higher_by_eV": {"HSE06": 0.12}, "net_spin_μB": 0, "structure": "One H lies between the sites, with 1 S at 1.35 Å. Of the host's other atoms, these have drawn apart: S–Zn from 2.33 to 3.14 Å."}}, {"method": "HSE06", "charge": 0, "stable_for_fermi_levels_eV": null, "net_spin_μB": 1, "structure": "One H lies between the sites, with 4 Zn at 2.30 to 2.32 Å and 6 S at 2.72 to 2.73 Å. Its largest moments, in μB, are 0.64 on H.", "energy_eV": {"HSE06": -13.453}, "of_which_Kumagai_Oba_correction_eV": 0}, {"method": "HSE06", "charge": -1, "stable_for_fermi_levels_eV": [2.2, 3.37], "net_spin_μB": 0, "structure": "One H lies between the sites, with 2 Zn at 1.79 to 1.80 Å.", "energy_eV": {"HSE06": -11.768}, "of_which_Kumagai_Oba_correction_eV": 0.137, "nearest_atoms": ["H 0.00 0.00 0.00", "Zn -1.05 -1.06 0.99", "Zn 1.06 1.06 1.00", "Zn -1.32 1.31 -1.40", "Zn 1.31 -1.32 -1.40", "S 0.00 0.00 2.80", "S -0.03 2.80 -0.13", "S 2.81 -0.03 -0.13", "S -2.81 0.03 -0.13", "S 0.03 -2.81 -0.14", "S 0.00 0.00 -2.83"]}], "search": {"charges_tried": [-3, -2, -1, 0, 1, 2, 3], "r2SCAN_relaxations_in_the_small_cell": 415, "r2SCAN_relaxations_in_the_main_cell": 34, "HSE06_relaxations": 6}, "host_crystal": {"lattice": "relaxed in r²SCAN", "primitive_cell_Å": ["2.6945 -2.6945 0.0000", "-2.6945 0.0000 -2.6945", "2.6945 2.6945 0.0000"], "atoms_Å": ["Zn 0.0000 0.0000 0.0000", "S 1.3472 -1.3472 -1.3472"], "static_permittivity_in_r2SCAN_xx_yy_zz": [8.5, 8.5, 8.5], "supercells": {"small": {"atoms": 64, "nearest_image_Å": 10.8}, "main": {"atoms": 216, "nearest_image_Å": 16.2, "matrix": [[-3, 0, 3], [-3, 0, -3], [-3, -6, -3]], "k_point": [0.23, -0.23, -0.25]}, "large": {"atoms": 512, "nearest_image_Å": 21.6}}}, "run_times": ["search of many r²SCAN relaxations, four at a time, in the small cell, 7 runs (65 atoms): 541 to 2,347 s each on 16 vCPUs (AMD EPYC).", "r²SCAN relaxation, in the main cell, 22 runs: 4 to 12 s each on one H100.", "r²SCAN relaxation, in the main cell, 13 runs: 108 to 255 s each on 16 vCPUs (AMD EPYC).", "HSE06 band edges, in the primitive cell (2 atoms): 10 s on 32 vCPUs (AMD EPYC).", "r²SCAN band edges, in the primitive cell, 2 runs (2 atoms): 5 to 21 s each on 32 vCPUs (AMD EPYC).", "HSE06 relaxation, in the main cell, 7 runs: 10 to 28 s each on one H100.", "r²SCAN relaxation, in the large cell, 4 runs: 10 to 24 s each on one H100."]}